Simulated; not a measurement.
{"formula": "KLiFe2P2", "space_group": "P4mm", "property": "band gap", "method": {"name": "HSE06, without phonons or spin–orbit coupling", "program": "dft", "known_error": "In our tests on 44 magnetic insulators of 3d metals, HSE06 missed the measured gap, mostly an edge of absorption, by 0.7 eV on average, and was usually too wide."}, "notes": ["Whether the gap is direct is judged in the zone of the magnetic cell, which is twice as large as the crystal's primitive cell and folds its bands.", "HSE06 can open a false gap in a magnetic chalcogenide, pnictide or intermetallic compound of V, Cr, Fe, Co or Ni that is really a metal, or make a real gap far too wide: in one of our tests three times the measured one.", "The remaining notes are on the crystal's structure and ground state.", "r²SCAN puts the magnetic metals Cr, Fe and Co too low in energy beside many of their compounds, so one that has been made can seem unstable, most of all where that element is among its competing phases.", "In square sheets of Fe in tetrahedra, r²SCAN gives moments that are too large, and often a gap. Real crystals with such sheets are mostly metals, with smaller moments or, as in FeSe and LiFeAs, no magnetic order.", "r²SCAN can give a metal moments that are too large, or that the real one lacks, and can choose the wrong order."], "caution": "The crystal's structure or ground state is in some doubt; see the notes after the results.", "values": {"band_gap_eV": 0.56, "gap_type": "indirect", "least_direct_gap_eV": 1.12}, "structure": {"cell": {"a": 3.849, "c": 7.702}, "sites": [["K", "1a", 0, 0, 0], ["Li", "1b", 0.5, 0.5, 0.3723], ["Fe", "2c", 0.5, 0, 0.6106], ["P", "1a", 0, 0, 0.4356], ["P", "1b", 0.5, 0.5, 0.7739]], "relaxed_in": "r²SCAN", "starting_structure": "a calculated one from the Open Quantum Materials Database"}, "ground_state": {"method": "r²SCAN", "program": "dft", "energy_above_hull_meV_per_atom": 22, "band_gap_eV": 0.0, "magnetic_order": "antiferromagnetic"}, "notes_on_the_results": {"notes": ["The structure was relaxed as a metal's, since r²SCAN leaves it no gap.", "The remaining notes are on the crystal's structure and ground state.", "In its magnetic order, a distortion strains the crystal by up to 1.6%, which is averaged out in the structure that is given."]}, "run_times": {"this_property": ["HSE06 single point with band energies (12 atoms, 64 k-points, bands at 3 k-points, spin-polarised): 61 s on 16 vCPUs (Intel Xeon).", "HSE06 single point (12 atoms, 64 k-points, spin-polarised): 37 s on 16 vCPUs (Intel Xeon).", "Together these used 26 vCPU-minutes."]}}